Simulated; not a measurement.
{"formula": "Zr3VF15", "space_group": "R-3c", "property": "band gap", "method": {"name": "HSE06, without phonons or spin–orbit coupling", "program": "dft", "known_error": "In our tests on 44 magnetic insulators of 3d metals, HSE06 missed the measured gap, mostly an edge of absorption, by 0.7 eV on average, and was usually too wide."}, "notes": ["Excitations within a partly filled d shell can absorb light far below this gap.", "Coordinates of k are in the reciprocal axes of the conventional cell.", "The remaining notes are on the crystal's structure and ground state.", "r²SCAN+U can choose the wrong magnetic order, or give one to a crystal that really has none."], "caution": "The crystal's structure or ground state is in some doubt; see the notes after the results.", "structure": {"cell": {"a": 11.954, "c": 11.057}, "sites": [["Zr", "18e", 0.4318, 0, 0.25], ["V", "6a", 0, 0, 0.25], ["F", "18e", 0.7074, 0, 0.25], ["F", "36f", 0.0583, 0.4812, 0.6227], ["F", "36f", 0.0736, 0.1556, 0.1488]], "relaxed_in": "r²SCAN+U (U = 1 eV on V)", "starting_structure": "a guess, made by putting other elements into another crystal's structure, and relaxing or resizing it with learned potentials"}, "values": {"band_gap_eV": 3.74, "gap_type": "direct", "valence_top_at": "Γ", "conduction_bottom_at": "Γ", "least_direct_gap_eV": 3.74, "sizes_of_the_largest_moments_within_atomic_spheres_μB": {"V": 1.57}}, "ground_state": {"method": "r²SCAN+U", "program": "dft", "energy_above_hull_meV_per_atom": 2, "band_gap_eV": 1.93, "magnetic_order": "ferromagnetic", "kind_of_order_is_decided_in_this_method": false}, "notes_on_the_results": {"notes": ["Both edges belong to the majority spin.", "The valence bands are as high at a point near k = (0, 0.21, 0.46), to within 0.01 eV.", "The remaining notes are on the crystal's structure and ground state.", "The magnetic order is undecided, since the lowest states are too close to rank with confidence."]}, "run_times": {"this_property": ["HSE06 single point with band energies (38 atoms, 3×3×3 k-mesh, bands at 4 k-points, spin-polarised): 80 s on 32 vCPUs (AMD EPYC)."]}}